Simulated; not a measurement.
{"formula": "Y5Sb3", "space_group": "P6_3/mcm", "property": "electric field gradients and quadrupole couplings", "method": {"name": "r²SCAN+rVV10", "program": "dft", "known_error": "In our tests on 74 crystals, none a known magnet or with a U, 83 quadrupole couplings lay typically 10% from the measured ones, but small ones can be far off, and in four salts with nearly degenerate d orbitals Fe's Mössbauer splittings were mostly 1.6 to 3 times too large."}, "notes": ["The gradients are for atoms at rest. Vzz is the tensor's principal value of largest size. A coupling is the size of eQVzz/h, for the isotope's tabulated quadrupole moment Q (Stone, IAEA, INDC(NDS)-0833, 2021). A site's number counts its element's sites in the structure's order.", "Spin–orbit coupling is left out, which can move the gradients at and beside Sb. In our tests it moved some heavy elements' by next to nothing, and Bi's in Bi₂Se₃ by over half.", "The gradients are those of the magnetic state, whose order, uneven filling of the orbitals or slight distortion can give a site a gradient or an asymmetry that the structure's symmetry forbids. Where it makes a site's atoms differ, the largest is given. An NQR line leaves out the hyperfine field of that order, which would split it."], "caution": "Some of these results are doubtful; see the notes after them.", "values": {"sites": {"Y1": {"Vzz_1e21_V_per_m2": 3.97, "asymmetry": 0.0}, "Y2": {"Vzz_1e21_V_per_m2": -4.79, "asymmetry": 0.59}, "Sb": {"Vzz_1e21_V_per_m2": 6.68, "asymmetry": 0.18, "Vzz_axis": "along c", "isotope": "121Sb", "quadrupole_coupling_size_MHz": 87.7, "highest_NQR_line_MHz": 26.1}}}, "structure": {"cell": {"a": 8.953, "c": 6.298}, "sites": [["Y", "4d", "1/3", "2/3", 0], ["Y", "6g", 0.2485, 0, 0.25], ["Sb", "6g", 0.6125, 0, 0.25]], "relaxed_in": "r²SCAN+rVV10", "starting_structure": "a calculated one from the Materials Project"}, "ground_state": {"method": "r²SCAN+rVV10", "program": "dft", "energy_above_hull_meV_per_atom": 0, "magnetic_order": "ferromagnetic", "kind_of_order_is_decided_in_this_method": false}, "notes_on_the_results": {"notes": ["By Löwdin's projections, Sb's p orbital along the axis of Vzz holds 1.26 electrons, and the two across it 1.29 each on average. These counts move charge from anions to cations, so they compare only between sites with like neighbours, and to about 0.03 electron. In our tests an imbalance of under 0.2 electron followed the gradient poorly.", "At Y1 and Y2, a coarser mesh of k-points may change the gradient by up to a quarter, or by 0.04 × 10²¹ V/m² where it is small.", "The remaining notes are on the crystal's structure and ground state.", "Learned potentials relaxed some other structures of this formula and put them higher, and DFT didn't calculate them, so one may still be lower.", "The magnetic order is undecided, since the lowest states are too close to rank with confidence. DFT often gives a metal weak moments that the real one lacks, so this one's may not be real."]}, "run_times": {"this_property": ["r²SCAN+rVV10 single point with electric field gradients, 2 runs (16 atoms, spin-polarised): 57 s (288 k-points) and 79 s (490 k-points) on 16 vCPUs (AMD EPYC).", "r²SCAN+rVV10 single point (16 atoms, 288 k-points, spin-polarised): 58 s on 16 vCPUs (AMD EPYC).", "Together these used 52 vCPU-minutes."]}}